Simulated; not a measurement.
{"formula": "HfAg", "space_group": "P4/nmm", "property": "surface energy and work function", "of": {"face": "(1 0 1)", "terminations": ["half a plane of Hf, with Hf at 0.66 Å beneath it as cut", "half a plane of Hf, with Ag at 0.78 Å beneath it as cut"]}, "method": {"name": "r²SCAN on a slab", "program": "dft", "known_error": "In our r²SCAN tests, work functions were 0.2 eV too low on average and up to 0.7 (37 faces of 16 crystals), and five elements' mean surface energies within 21% of measurement; compounds' are untested."}, "notes": ["The surface stress is rough: in our test on one face of a metal, it went from 0.8 to 1.9 N/m with the mesh and the thickness.", "The cut leaves half of one plane on each side, and a face that ends in a whole plane can have very different values.", "The cut breaks 23.6 Hf–Ag (2.91 to 3.47 Å), 15.7 Hf–Hf (3.06 to 3.42 Å) and 7.9 Ag–Ag (2.85 Å) bonds per nm², for the two new faces together.", "The slab's two sides differ, so its energy and stress are their means, and any pair of numbers is in the order of the terminations.", "The slab is bare and stoichiometric. A learned potential (PET-OMat) chose its cut and starting positions, from which r²SCAN relaxed it, with its middle held. A reconstruction may have been missed, and no other thickness was tried.", "The values leave out spin–orbit coupling."], "structure": {"origin_choice": 2, "cell": {"a": 3.423, "c": 6.592}, "sites": [["Hf", "2c", 0.25, 0.25, 0.1415], ["Ag", "2c", 0.25, 0.25, 0.6145]], "relaxed_in": "r²SCAN", "starting_structure": "a calculated one from the Materials Project", "slab": {"atoms": 40, "thickness_A": 15.2, "surface_cell": {"a": 3.42, "b": 14.86, "gamma": 90.0}}}, "values": {"mean_surface_energy_J_per_m2": 1.93, "work_function_eV": [3.56, 3.64], "mean_tensile_surface_stress_averaged_over_directions_N_per_m": 2.1, "outer_atoms_move_out_from_slab_middle_A": [{"Hf": -0.18}, {"Hf": -0.25}]}, "ground_state": {"method": "r²SCAN", "program": "dft", "energy_above_hull_meV_per_atom": 0, "magnetic_order": "none"}, "notes_on_the_results": {"notes": ["Another cut of this face gives 1.88 J/m², as the mean of its two sides."]}, "run_times": {"this_property": ["The learned potential PET-OMat, first guess at the structure, which DFT may not use (4 atoms): 10 s on 4 vCPUs (AMD EPYC).", "The learned potential PET-OMat, screening and relaxations of candidate slabs, 3 runs (at most 112 atoms): from 23 s (1 face) to 2.1 min (14 faces) on 16 vCPUs (AMD EPYC), summing to 3.0 min.", "r²SCAN relaxation in a fixed cell (8 atoms, 121 k-points, cell with vacuum, 4 steps): 18 s on 4 vCPUs (AMD EPYC).", "r²SCAN relaxation in a fixed cell, 4 runs (cell with vacuum): from 41 s (20 atoms, 66 k-points, 6 steps) to 3.5 min (40 atoms, 33 k-points, 5 steps) on 16 vCPUs (AMD EPYC), summing to 8.1 min.", "r²SCAN single point, 6 runs: from 25 s (8 atoms, 256 k-points, cell with vacuum) to 75 s (8 atoms, 1,408 k-points) on 4 vCPUs (AMD EPYC), summing to 4.4 min.", "r²SCAN single point, 4 runs (cell with vacuum): from 38 s (20 atoms, 144 k-points) to 3.2 min (40 atoms, 80 k-points) on 16 vCPUs (AMD EPYC), summing to 7.7 min.", "Together these used 5.3 vCPU-hours.", "These runs were for 5 cuts of its faces together."]}}